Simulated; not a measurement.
{"formula": "Y2In5Sn", "space_group": "Pbam", "property": "Bader charges", "method": {"name": "r²SCAN, with Bader's analysis of the density", "program": "our DFT code", "known_error": "In our tests on over 100 crystals, our DFT code's and VASP's mean charges of an element differed by 0.01 e in the median, and by about 0.3 e at most, in perchlorates, where our DFT code's match a calculation with all the electrons."}, "notes": ["A Bader charge is not an oxidation state: in a salt it's usually smaller, and in an alloy it also counts how the atoms share the space.", "Our own script averages the atoms' charges, and gives any maximum of the density on a bond between two like atoms of a non-metal or metalloid to those atoms.", "Electrons between the atoms, as in an electride, count as an atom's unless the density has a maximum there.", "The values leave out spin–orbit coupling.", "The remaining notes are on the crystal's structure and ground state.", "r²SCAN puts grey tin, the reference for Sn, about 0.1 eV per atom too far below white tin, the metal (against the real difference in Mehl et al., arXiv:2010.07168). So a metal's formation energy can be about 0.1 eV too high for each Sn atom, as our fit to measured intermetallics also finds, with a wide scatter. That changes its energy above the hull only where elemental Sn is a competing phase."], "values": {"mean_charges_e": {"Y": 1.48, "In": -0.44, "Sn": -0.77}, "mean_basin_volumes_Å3": {"Y": 17.3, "In": 26.9, "Sn": 29.9}}, "structure": {"cell": {"a": 6.6, "b": 13.128, "c": 4.587}, "sites": [["Y", "4g", 0.237, 0.3784, 0], ["In", "2b", 0, 0, 0.5], ["In", "4g", 0.2362, 0.1288, 0], ["In", "4h", 0.0126, 0.7514, 0.5], ["Sn", "2d", 0, 0.5, 0.5]], "relaxed_in": "r²SCAN", "starting_structure": "a calculated one from the Alexandria database"}, "ground_state": {"method": "r²SCAN", "program": "our DFT code", "energy_above_hull_meV_per_atom": 6, "magnetic_order": "none"}, "run_times": {"this_property": ["Our DFT code, r²SCAN single point with Bader charges (16 atoms, 240 k-points): 21 s on 16 vCPUs (AMD EPYC)."]}}